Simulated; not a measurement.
{"formula": "Hg2CdZnS4", "space_group": "I-42m", "property": "point defect", "of": {"defect": "Zn vacancy"}, "method": {"name": "HSE06 supercell at one k-point, with the atoms held where r²SCAN left them after a search in PBEsol, and corrected for its size", "program": "VASP 6.6.1, with our DFT code for the band gap and the permittivities, and pydefect 0.10.1 for the correction"}, "notes": ["Charges from +4 to −2 were calculated, in a supercell of 48 atoms whose images lie 10.8 Å apart. There, at one mean-value k-point, away from Γ, VASP relaxed 32 defect structures with PBEsol, and then, with r²SCAN, the best at each charge that the defect held. A relaxation stops, often at its first step in the second functional, once it is predicted to gain under 4 meV more in the first or 8 meV in the second, and that gain is counted. One that runs out of steps may have up to 50 meV left. The size correction (after Kumagai and Oba) uses a static permittivity of 12.9 to 16.5 by axis.", "VASP then ran HSE06 on seven of the defect's structures and on the perfect cell, with the atoms held. Those are the states that were stable in r²SCAN or might become so, and the hybrid hasn't tested any other charge. The valence-band top is the perfect cell's highest level, moved by r²SCAN's step from its k-point to the true top, and the gap of 1.4 eV is HSE06's by our DFT code. These values leave out spin–orbit coupling, which hardly changes the ground state's gap.", "At a charge of 0 or above, the vacancy's holes can bond the anions around it in many ways. So further starting structures brought those anions together, or moved one towards the empty site. The most promising new structures, if any, were also relaxed in r²SCAN, and count where it finds them clearly lower. A still lower one isn't ruled out.", "Only the nearest neighbours are listed, so longer bonds may be left out."], "caution": "The crystal's structure or ground state is in some doubt; see the notes after the results.", "values": {"host_band_gap_eV": 1.37, "stable_charges": [4, 2, 0, -2], "transition_levels": [{"charges": "+4/+2", "above_valence_band_eV": 0.41, "below_conduction_band_eV": 0.95}, {"charges": "+2/0", "above_valence_band_eV": 0.67, "below_conduction_band_eV": 0.69}, {"charges": "0/-2", "above_valence_band_eV": 0.9, "below_conduction_band_eV": 0.47}]}, "structure": {"cell": {"a": 5.783, "c": 11.514}, "sites": [["Hg", "4d", 0, 0.5, 0.25], ["Cd", "2a", 0, 0, 0], ["Zn", "2b", 0, 0, 0.5], ["S", "8i", 0.2349, 0.2349, 0.3835]], "relaxed_in": "r²SCAN", "starting_structure": "a calculated one from the Alexandria database"}, "ground_state": {"method": "r²SCAN", "program": "our DFT code", "energy_above_hull_meV_per_atom": 24, "magnetic_order": "none"}, "repeats": [{"of": "the study of a defect in HSE06", "report": ["Our DFT code repeated one HSE06 run for each charge that counts, on the structure that was picked from VASP's runs, with its own PAW files. Counting from the valence-band top, it has (+4/+2) at 0.42 eV (0.41 eV); (+2/0) at 0.67 eV (0.67 eV); (0/−2) at 0.88 eV (0.90 eV). VASP's values are in brackets. The gap, the step from the supercell's k-point to the true valence-band top and the permittivity weren't repeated. Our DFT code's orbitals weren't examined, so VASP's runs decide which states count."], "run_times": {"this_calculation": ["Our DFT code, HSE06 single point, 8 runs (1 k-point): from 40 s (48 atoms) to 1.9 min (47 atoms, spin-polarised, charged cell) on 16 vCPUs (AMD EPYC), summing to 9.4 min.", "pydefect, finite-size charge corrections, 6 runs: 2 s each on 4 vCPUs (Intel Xeon), summing to 12 s.", "Our DFT code, r²SCAN single point with band energies (8 atoms, 5×5×5 k-mesh, bands at 26 k-points): 11 s on 4 vCPUs (AMD EPYC).", "Together these used 2.5 vCPU-hours."]}}], "notes_on_the_results": {"notes": ["As the Fermi level rises through the gap, the defect's charge goes from +4 to +2, then 0, then −2. (+4/+2) lies 0.41 eV above the valence-band top and 0.95 eV below the conduction-band bottom. It takes more than one electron at once (negative U), and there the charge +3 lies 0.28 eV higher. (+2/0) lies 0.67 eV above the valence-band top and 0.69 eV below the conduction-band bottom. It takes more than one electron at once (negative U), and there the charge +1 lies 0.34 eV higher. (0/−2) lies 0.90 eV above the valence-band top and 0.47 eV below the conduction-band bottom. It takes more than one electron at once (negative U), and there the charge −1 lies 0.43 eV higher.", "Counting from the valence-band top, the study from r²SCAN's energies, in the same gap, has (+4/+2) at 0.29 eV; (+2/0) at 0.55 eV; (0/−2) at 0.79 eV.", "At a charge of −2, its 4 nearest S (at first 2.34 Å away) move about 0.1 Å inwards. At a charge of 0, its 4 nearest S (at first 2.34 Å away) move by 0.1 to 0.5 Å inwards, and two S have formed a bond of 2.09 Å. At a charge of +2, one S atom nearby moves 2.2 Å, into the empty site, and then has 2 S at 2.08 Å. At a charge of +4, one S atom nearby moves 2.1 Å, into the empty site, and then has 2 S at 1.98 to 2.11 Å, while one other S atom moves 1.9 Å towards the site, and 4 atoms have between them formed 3 S–S bonds of 1.98 to 2.11 Å.", "The remaining notes are on the crystal's structure and ground state.", "Without spin–orbit coupling, a narrow gap in r²SCAN of a compound of Sb, Te, Hg or Tl can be too wide as well as too narrow."], "on_the_method": {"known_error": "This sort of defect wasn't checked systematically, but donors' levels deeper than 0.1 eV were 0.3 eV from measured ones on average, and anion vacancies' 0.5 eV."}}, "run_times": {"this_property": ["Our DFT code, HSE06 single point (8 atoms, 75 k-points): 32 s on 16 vCPUs (AMD EPYC).", "Our DFT code, r²SCAN single point with band energies (8 atoms, 5×5×5 k-mesh, bands at 4 k-points): 8 s on 4 vCPUs (AMD EPYC).", "Our DFT code, r²SCAN DFPT Γ-point phonons, permittivity and Born charges with their ground state (8 atoms, 200 k-points, further k-points of its own for the field's response): 52 s on 16 vCPUs (AMD EPYC).", "pydefect, finite-size charge corrections, 39 runs: 2 to 3 s each on 4 vCPUs (AMD EPYC), summing to 1.7 min.", "Its runs, timed or not, include those on the perfect crystal, and the semilocal search for the defect's structures."]}}